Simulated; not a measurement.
{"formula": "Pb2B5O9Br", "space_group": "Pnn2", "property": "band gap under pressure", "method": {"name": "r²SCAN, from cells of slightly less and more volume with the shape and atoms relaxed, at 0 K", "program": "dft", "known_error": "In our tests of r²SCAN on nine mostly stiff crystals without moments, the gap's dE/d ln V was on average 1.0 eV from the measured one and its dE/dP 7 meV per GPa, though a soft crystal's error per GPa can be many times that."}, "notes": ["The slopes leave out spin–orbit coupling, which can change them.", "The remaining notes are on the crystal's structure and ground state.", "The gap in r²SCAN is typically 20 to 30% too narrow, by our tests.", "With spin–orbit coupling a gap in r²SCAN is usually too narrow, so it needn't be nearer the real one than the gap without."], "caution": "Some of these results are doubtful; see the notes after them.", "structure": {"cell": {"a": 11.478, "b": 11.56, "c": 6.543}, "sites": [["Pb", "4c", 0.0438, 0.2432, 0], ["Pb", "4c", 0.2363, 0.4719, 0.3361], ["B", "4c", 0.0052, 0.7502, 0.479], ["B", "4c", 0.1787, 0.7296, 0.7035], ["B", "4c", 0.2014, 0.819, 0.3519], ["B", "4c", 0.217, 0.2121, 0.5366], ["B", "4c", 0.2329, 0.0421, 0.3141], ["O", "4c", 0.0519, 0.7176, 0.6623], ["O", "4c", 0.0751, 0.7917, 0.3265], ["O", "4c", 0.1107, 0.2642, 0.4394], ["O", "4c", 0.186, 0.7617, 0.919], ["O", "4c", 0.2123, 0.0833, 0.5067], ["O", "4c", 0.2254, 0.9302, 0.2553], ["O", "4c", 0.226, 0.2307, 0.7537], ["O", "4c", 0.2287, 0.8205, 0.5728], ["O", "4c", 0.2375, 0.6192, 0.6613], ["Br", "2a", 0, 0, 0.8452], ["Br", "2b", 0, 0.5, 0.0955]], "relaxed_in": "r²SCAN", "starting_structure": "a measured one from the Crystallography Open Database"}, "values": {"gap_slope_with_pressure_meV_per_GPa": null, "gap_slope_with_log_volume_eV": null, "least_direct_gap_slope_with_log_volume_eV": null, "hydrostatic_bulk_modulus_GPa": 71.3}, "ground_state": {"method": "r²SCAN", "program": "dft", "energy_above_hull_meV_per_atom": 0, "band_gap_eV": 3.95, "band_gap_with_spin_orbit_eV": 3.48, "magnetic_order": "none"}, "notes_on_the_results": {"notes": ["With 2% less and more volume (steps of 0.02 in ln V), and the shape and atoms relaxed, the pressure changes by +1.52 and −1.34 GPa, which is a bulk modulus of 71.3 GPa. Each 1% of volume changes a by 0.40%, b by 0.44% and c by 0.16%.", "The r²SCAN gap changes by +36 meV when squeezed and by −71 meV when stretched. Those make no single slope. The squeezed side alone gives a dE/d ln V of −1.79 eV and the stretched side −3.55, and neither counts as a result.", "The least direct gap changes by +31 meV when squeezed and by −48 meV when stretched. Those make no single slope. The squeezed side alone gives a dE/d ln V of −1.57 eV and the stretched side −2.39, and neither counts as a result.", "The remaining notes are on the crystal's structure and ground state.", "The ground state's band edges weren't searched for again with spin–orbit coupling, so its gap with that may be too wide."]}, "run_times": {"this_property": ["r²SCAN relaxation in a fixed cell, 6 runs (68 atoms, 54 k-points): from 61 s to 3.4 min (both of those: 6 steps) on 16 vCPUs, summing to 14 min.", "r²SCAN single point with band energies, 3 runs (68 atoms, 12 k-points, bands at 22 k-points): 24 to 51 s each on 16 vCPUs, summing to 2.1 min.", "Together these used 4.3 vCPU-hours."]}}